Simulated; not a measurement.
{"formula": "YPd2Ag", "space_group": "Fm-3m", "property": "relaxed structure and formation energy", "method": {"name": "r²SCAN", "program": "dft", "known_error": "On alloys and other crystals with few anions or none in our tests, it missed measured formation enthalpies by 0.05 eV per atom and volumes by 1.5% on average. Its competing phases and elements may have used any of our builds. Put on one zero, their energies agreed within 0.13 meV per atom in nine of ten, but about one magnetic run in fifty ended in another state."}, "notes": ["A learned potential took the relaxation's first steps, and DFT finished it. No distortion of lower symmetry was looked for, except any that an order of spins or orbitals brings, so the crystal may be unstable against one.", "The hull is built from a list of measured and predicted phases of these elements, in the same method. Most of those were relaxed by a learned potential and then loosely by DFT, which in a few left the potential's cell as it was.", "In our tests the cohesive energies of 22 transition metals missed by 0.4 eV per atom on average, and a compound carries its elements' errors in proportion.", "The states at the Fermi level are averaged over about 0.1 eV.", "The formation energy is relative to hcp Y (ferromagnetic in r²SCAN, unlike the real metal; the moments lower that metal by about 40 meV per Y atom), fcc Pd (ferromagnetic in r²SCAN, unlike the real metal; the moments lower that metal by about 10 meV per Pd atom) and fcc Ag.", "Our list of phases has no other structure of this formula, so none was compared."], "values": {"formation_energy_eV_per_atom": -0.626, "energy_above_hull_meV_per_atom": 88, "cohesive_energy_eV_per_atom": 4.42, "band_gap_eV": 0.0, "states_at_fermi_level_per_eV_per_atom": 0.51, "unenhanced_sommerfeld_coefficient_mJ_per_K2_per_mol_of_atoms": 1.21, "density_g_per_cm3": 9.24, "volume_Å3_per_atom": 18.41, "magnetic_order": "none", "dimensions_of_bonding": 3, "is_polar": false, "nearest_neighbours_Å": {"Pd–Ag": 2.88, "Y–Pd": 2.88}, "neighbours": {"Y": "8 Pd at 2.88 Å and 6 Ag at 3.33 Å", "Pd": "4 Ag at 2.88 Å, 4 Y at 2.88 Å and 6 Pd at 3.33 Å", "Ag": "8 Pd at 2.88 Å and 6 Y at 3.33 Å"}, "lowest_mixture_of_other_formulas": [{"formula": "Y2Pd5Ag", "space_group": "Pbam", "share_of_atoms": 0.763, "formation_energy_eV_per_atom": -0.826, "structure_is_by_analogy": true}, {"formula": "Y14Ag51", "space_group": "P-6", "share_of_atoms": 0.168, "formation_energy_eV_per_atom": -0.239, "structure_is_from": "the Materials Project"}, {"formula": "YPdAg", "space_group": "Cmcm", "share_of_atoms": 0.07, "formation_energy_eV_per_atom": -0.641, "structure_is_from": "Alexandria"}], "energy_above_that_mixture_meV_per_atom": 88}, "structure": {"cell": {"a": 6.654}, "sites": [["Y", "4a", 0, 0, 0], ["Pd", "8c", 0.25, 0.25, 0.25], ["Ag", "4b", 0.5, 0.5, 0.5]], "relaxed_in": "r²SCAN", "before_relaxation": {"source": "a calculated one from the Alexandria database", "space_group": "Fm-3m", "cell": {"a": 6.713}, "sites": [["Y", "4a", 0, 0, 0], ["Pd", "8c", 0.25, 0.25, 0.25], ["Ag", "4b", 0.5, 0.5, 0.5]]}}, "notes_on_the_results": {"notes": ["No lower state came from starting with parallel spins."]}, "run_times": {"relaxation_and_ground_state": ["The learned potential PET-MAD, first guess at the structure, which DFT may not use (4 atoms): 11 s on 4 vCPUs (AMD EPYC).", "r²SCAN single point, 4 runs (4 atoms): from 4 s (5×5×5 k-mesh, spin-polarised) to 6 s (432 k-points, spin-polarised, light settings) on 4 vCPUs (Intel Xeon), summing to 20 s.", "r²SCAN relaxation, 2 runs (4 atoms): 6 s (8×8×8 k-mesh, 4 steps) and 28 s (14×14×14 k-mesh, 5 steps) on 4 vCPUs (Intel Xeon).", "r²SCAN single point with band energies (4 atoms, 9×9×9 k-mesh, bands at 108 k-points): 8 s on 4 vCPUs (Intel Xeon).", "Together these used 4.9 vCPU-minutes."]}}